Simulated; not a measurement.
{"material": "amorphous Zr₇₁Au₁₉Cu₁₀", "nominal_atomic_percent": {"Au": 19.0, "Cu": 10.0, "Zr": 71.0}, "how_its_cells_were_made": "The learned potential PET-MAD-S 1.6 cooled 6 melts of about 100 atoms (starting temperature 1900 to 2200 K) at 15 to 17 K/ps, with its pressure corrected to DFT's, to 45% of their starting temperature, and then to 300 K in a few ps. VASP, in r²SCAN at one k-point, without spin, then relaxed each glass's atoms and volume at 0 K. So fast a quench leaves more disorder than a real glass has, and the composition may really crystallise or unmix.", "cells": 6, "density": {"method": "The volume that VASP's r²SCAN gave after the learned potential's quench.", "known_error": "Against 31 measured amorphous metals it was 3% high on average, and its root-mean-square error in a change was 9%.", "g_per_cm3": 8.61}, "resistivity": {"method": "Calculated by the Kubo–Greenwood formula, in r²SCAN without spin, by our plane-wave PAW DFT code, at 500 eV on a shifted 3×3×3 mesh. The formula's delta function is broadened to a half-width of 0.1 eV at 1/e of its height. The cells' conductivities are averaged over the axes and then over the cells. The structure is VASP's relaxed one, with no thermal motion, so the temperature enters only by the Fermi function. Spin–orbit coupling, localisation beyond the cell, and a real sample's impurities, voids and surfaces are left out.", "known_error": "It narrowly missed our bar on 93 measured amorphous metals with under 40% of Mn, Fe and Co. It was about 10% low on average, and the root-mean-square error of the logarithm was 26% (32% among films), against 53% for one constant. By a split made afterwards, the 71 that are based on transition metals give 21% against 28%, with 83% of clearly different pairs in the right order, where our bar is 85%. All ten that measure over 300 µΩ cm came out at 0.4 to 0.7 of that. Only one of the 93 held nitrogen, and none was a boride or phosphide of an early transition metal.", "numerical_tests": "In tests on other cells, a 4×4×4 mesh moved seven resistivities by −2 to +7%. In PBEsol, 200 atoms moved three glasses' by about 1%, and raised a better conductor's by 19%. Our own sum on VASP's matrix elements agreed within 3% in three cells, in r²SCAN and PBEsol.", "at_300_k_microohm_cm": 172.0, "its_standard_error_over_the_cells": 3.0, "by_cell_microohm_cm": {"1": 166.0, "2": 176.0, "3": 175.0, "4": 165.0, "5": 170.0, "6": 183.0}, "at_other_broadenings_microohm_cm": {"0.05 eV": 173.0, "0.2 eV": 166.0, "0.4 eV": 158.0}, "notes_on_the_results": {"cautions": ["Among the checked alloys that were calculated at 100 to 200 µΩ cm, one constant did as well as this method (22%), so a small difference from another such alloy may not be real."]}}, "thermal_conductivity": {"method": "The electrons' part is from the same Kubo–Greenwood sums, in r²SCAN without spin, by our plane-wave PAW DFT code. The vibrations' part is by the harmonic theory of Allen and Feldman, in r²SCAN without spin, by our plane-wave PAW DFT code. That relaxed the atoms of cells 1 and 2 again, and found the force constants by perturbation theory, at 500 eV and Γ with the levels smeared by 0.2 eV. They were interpolated to 4×4×4 wavevectors, and the theory's delta function was given a standard deviation of 0.41 to 0.43 meV. The structure is frozen at every temperature. Anharmonicity and the long free paths of sound waves are left out.", "known_error": "It failed our check on 17 totals from laboratories, with a root-mean-square error of the logarithm of 44%, against 42% for a guess from one resistivity for all. Without one paper's three Fe–Sn films, whose values are indirect, those are 27 and 39%. By a split made afterwards, the seven non-magnetic ones, all bulk glasses of Zr or Pd, give 9 and 15%, but are too few to judge by. The electrons' part has the resistivity's error. In five non-magnetic glasses the vibrations' part was 0.4 to 0.8 of what the measured total leaves after the Wiedemann–Franz law. Only room temperature was compared.", "total_at_300_k_w_per_m_k": 4.78, "electrons_part_at_300_k_w_per_m_k": 4.29, "their_lorenz_number_v2_per_k2": 2.47e-08, "vibrations_part_at_300_k_w_per_m_k": 0.49, "total_by_temperature_w_per_m_k": {"100 K": 1.82, "150 K": 2.58, "200 K": 3.32, "250 K": 4.05, "300 K": 4.78, "400 K": 6.26, "500 K": 7.76, "600 K": 9.29}}, "thermopower": {"method": "The same Kubo–Greenwood sums, in r²SCAN without spin, by our plane-wave PAW DFT code.", "known_error": "It isn't converged in the mesh or the broadening, and halving or doubling that flipped its sign in about a third of 270 alloys. In three papers' nine glasses, eight of them based on Ca or Ga, its sign was right, and its root-mean-square error was 4 µV/K, against 6 for guessing zero. It didn't follow their changes with composition.", "at_300_k_microvolt_per_k": 2.0, "its_standard_error_over_the_cells": 1.0, "at_other_broadenings_microvolt_per_k": {"0.05 eV": 0.6, "0.2 eV": 2.0}}, "density_of_states": {"method": "Our sums over the same levels, in r²SCAN without spin, by our plane-wave PAW DFT code, each broadened by exp(−x²/s²) with s = 0.15 eV, and counting both spins.", "known_error": "It wasn't checked against measurements. A measured Sommerfeld coefficient is larger than the bare one, by the electrons' coupling to vibrations and spins.", "at_the_fermi_level_per_ev_and_atom": 0.96, "bare_sommerfeld_coefficient_mj_per_k2_and_mole_of_atoms": 2.3, "by_depth_below_the_fermi_level_per_ev_and_atom": {"0.5 eV": 1.14, "1 eV": 1.12, "1.5 eV": 0.84, "2 eV": 0.69, "2.5 eV": 0.54, "3 eV": 0.64, "3.5 eV": 1.39, "4 eV": 0.59, "4.5 eV": 0.32, "5 eV": 0.87, "5.5 eV": 1.95, "6 eV": 1.06, "6.5 eV": 0.25, "7 eV": 0.12, "7.5 eV": 0.06, "8 eV": 0.0}}, "thermodynamics": {"method": "Our harmonic sums over the modes of cells 1 and 2, in r²SCAN without spin, by our plane-wave PAW DFT code, at constant volume and with no part for electrons or spins.", "known_error": "They weren't checked against measurements. They leave out anharmonicity, expansion, the glass transition and the configurational entropy.", "heat_capacity_j_per_g_k": {"100 K": 0.173, "150 K": 0.201, "200 K": 0.213, "250 K": 0.218, "300 K": 0.222, "400 K": 0.225, "500 K": 0.227, "600 K": 0.228}, "vibrational_entropy_at_300_k_j_per_k_and_mole_of_atoms": 40.6, "zero_point_energy_mev_per_atom": 23.5}, "run_times": ["r²SCAN ground state and Kubo–Greenwood sums in our DFT code, 6 runs (97 to 103 atoms): 384 to 571 s each on 16 vCPUs (AMD EPYC).", "r²SCAN relaxation, perturbation theory and Allen–Feldman sums in our DFT code, 2 runs (97 to 103 atoms): 3,672 to 4,695 s each on 16 vCPUs (AMD EPYC)."]}